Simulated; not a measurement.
{"formula": "CeFe4P12", "space_group": "Im-3", "property": "electric field gradients and quadrupole couplings", "method": {"name": "r²SCAN", "program": "dft", "known_error": "In our tests on 74 crystals, 83 quadrupole couplings of various elements lay typically 10% from the measured ones, and within 25% four times in five, though small ones can be far off."}, "notes": ["The gradients are for atoms at rest. Vzz is the tensor's principal value of largest size.", "Spin–orbit coupling is left out, which can move the gradients at and beside Ce. In our tests it moved some heavy elements' by next to nothing, and Bi's in Bi₂Se₃ by over half.", "The remaining notes are on the crystal's structure and ground state.", "r²SCAN leaves the 4f electron of trivalent Ce at the Fermi level, which can make an insulator a metal. A partly filled 4f shell has several states in r²SCAN, and a calculation can end in one that is up to 0.1 eV per atom above the lowest."], "structure": {"cell": {"a": 7.761}, "sites": [["Ce", "2a", 0, 0, 0], ["Fe", "8c", 0.25, 0.25, 0.25], ["P", "24g", 0, 0.151, 0.3513]], "relaxed_in": "r²SCAN", "starting_structure": "a calculated one from the Materials Project"}, "values": {"sites": {"Ce": {"Vzz_1e21_V_per_m2": 0.0}, "Fe": {"Vzz_1e21_V_per_m2": 1.93, "asymmetry": 0.0, "Vzz_axis": "along ⟨111⟩"}, "P": {"Vzz_1e21_V_per_m2": -5.94, "asymmetry": 0.54}}}, "ground_state": {"method": "r²SCAN", "program": "dft", "energy_above_hull_meV_per_atom": 0, "magnetic_order": "none"}, "notes_on_the_results": {"notes": ["Among the atoms of Fe, Vzz lies along 4 different directions.", "By Löwdin's projections, Fe's d orbitals hold 7.11 electrons, and dxy + dx²−y² − (dxz + dyz)/2 − dz² is −0.02, with z along the axis of Vzz. These counts move charge from anions to cations, so they compare only between sites with like neighbours, and to about 0.03 electron. A positive imbalance makes Vzz more positive, but uneven p orbitals, which aren't counted, often outweigh it.", "The remaining notes are on the crystal's structure and ground state.", "At its size, the gap in r²SCAN is typically 20 to 40% too narrow, by our tests, and can be under half the real one."]}, "run_times": {"this_property": ["r²SCAN single point with electric field gradients (17 atoms, 6×6×6 k-mesh): 18 s on 4 vCPUs (AMD EPYC).", "r²SCAN single point (17 atoms, 6×6×6 k-mesh): 19 s on 4 vCPUs (AMD EPYC).", "Together these used 2.5 vCPU-minutes."]}}